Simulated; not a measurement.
{"formula": "SrCa2AsN", "space_group": "P4/mmm", "property": "electric field gradients and quadrupole couplings", "method": {"name": "r²SCAN", "program": "dft", "known_error": "In our tests on 74 crystals, 83 quadrupole couplings of various elements lay typically 10% from the measured ones, and within 25% four times in five, though small ones can be far off."}, "notes": ["The gradients are for atoms at rest. Vzz is the tensor's principal value of largest size. A coupling is the size of eQVzz/h, for the isotope's tabulated quadrupole moment Q (Stone, IAEA, INDC(NDS)-0833, 2021)."], "structure": {"cell": {"a": 4.767, "c": 5.061}, "sites": [["Sr", "1a", 0, 0, 0], ["Ca", "2e", 0, 0.5, 0.5], ["As", "1c", 0.5, 0.5, 0], ["N", "1b", 0, 0, 0.5]], "relaxed_in": "r²SCAN", "starting_structure": "a calculated one from the Alexandria database"}, "values": {"sites": {"Sr": {"Vzz_1e21_V_per_m2": -19.0, "asymmetry": 0.0, "isotope": "87Sr", "quadrupole_coupling_size_MHz": 140, "highest_NQR_line_MHz": 23.3}, "Ca": {"Vzz_1e21_V_per_m2": -11.3, "asymmetry": 0.03, "isotope": "43Ca", "quadrupole_coupling_size_MHz": 11.1, "highest_NQR_line_MHz": 2.38}, "As": {"Vzz_1e21_V_per_m2": 6.9, "asymmetry": 0.0, "Vzz_axis": "along c", "isotope": "75As", "quadrupole_coupling_size_MHz": 51.9, "highest_NQR_line_MHz": 25.9}, "N": {"Vzz_1e21_V_per_m2": -0.64, "asymmetry": 0.0, "isotope": "14N", "quadrupole_coupling_size_MHz": 0.316, "highest_NQR_line_MHz": 0.237}}}, "ground_state": {"method": "r²SCAN", "program": "dft", "energy_above_hull_meV_per_atom": 32, "magnetic_order": "none"}, "notes_on_the_results": {"notes": ["By Löwdin's projections, As's p orbital along the axis of Vzz holds 1.35 electrons, and the two across it 1.40 each on average. These counts move charge from anions to cations, so they compare only between sites with like neighbours, and to about 0.03 electron. In our tests an imbalance of under 0.2 electron followed the gradient poorly.", "The remaining notes are on the crystal's structure and ground state.", "At its size, the gap in r²SCAN is typically 20 to 40% too narrow, by our tests, and can be under half the real one."]}, "run_times": {"this_property": ["r²SCAN single point with electric field gradients (5 atoms, 320 k-points): 7 s on 4 vCPUs (AMD EPYC).", "r²SCAN single point (5 atoms, 320 k-points): 7 s on 4 vCPUs (AMD EPYC).", "Together these used 56 vCPU-seconds."]}}